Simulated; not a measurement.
{"formula": "Zr3AlN", "space_group": "Cmcm", "property": "vacancy", "of": {"defect": "N vacancy", "charge": 0}, "method": {"name": "r²SCAN supercell, relaxed in a fixed cell", "program": "dft", "known_error": "In 25 pure metals the vacancy's energy was 0.3 eV from the measured one on average and up to 1.1 eV off; no alloy or metallic compound was checked, and of magnetic compounds only two oxides, whose O vacancies were 0.3 and 0.9 eV too high."}, "notes": ["It is in a supercell of 60 atoms that repeats every 10.1 Å.", "In the compound the chemical potential of N is at most its element's, and wherever it is lower, the vacancy costs less by as much."], "values": {"formation_energy_with_its_atom_put_in_its_element_eV": 4.86, "the_same_with_no_atom_moved_eV": 5.02, "element_as": "N₂ molecules", "change_of_net_moment_muB": 0.0}, "structure": {"cell": {"a": 3.37, "b": 11.539, "c": 8.996}, "sites": [["Zr", "4c", 0, 0.0451, 0.25], ["Zr", "8f", 0, 0.3733, 0.0423], ["Al", "4c", 0, 0.7474, 0.25], ["N", "4a", 0, 0, 0]], "relaxed_in": "r²SCAN", "starting_structure": "a calculated one from the Materials Project"}, "ground_state": {"method": "r²SCAN", "program": "dft", "energy_above_hull_meV_per_atom": 0, "magnetic_order": "none"}, "notes_on_the_results": {"notes": ["Relaxing moves the nearest atoms: 6 Zr by 0.06 Å outwards on average.", "A learned potential (PET-OMat) gave DFT its first guess, and found no other low minimum by pushing the atoms around this vacancy."]}, "run_times": {"this_property": ["The learned potential PET-OMat, relaxations of a supercell with a vacancy (59 atoms, 1 defect position): 29 s on 16 vCPUs (AMD EPYC).", "r²SCAN relaxation in a fixed cell, 2 runs (16 k-points): 63 s (59 atoms, 5 steps) and 1.8 min (60 atoms, 3 steps) on 16 vCPUs (AMD EPYC).", "r²SCAN single point, 5 runs: from 13 s (10 atoms, 864 k-points) to 2.4 min (59 atoms, 144 k-points) on 16 vCPUs, summing to 4.8 min.", "r²SCAN single point (10 atoms, 96 k-points): 3 s on 4 vCPUs (AMD EPYC).", "Together these used 2.2 vCPU-hours.", "Its runs, timed or not, include those on the perfect crystal, but not any shared ones behind its element's energy."]}}